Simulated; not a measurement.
{"formula": "GaAlSb2", "space_group": "I-42d", "property": "relaxed structure and formation energy", "method": {"name": "r²SCAN+rVV10", "program": "dft", "known_error": "On compounds with a large volume per atom in our tests, it missed measured formation enthalpies by 0.06 eV per atom and volumes by 1.7% on average. Its competing phases and elements may have used one too. Put on one zero, their energies agreed within 0.13 meV per atom in nine of ten, but about one magnetic run in fifty ended in another state."}, "notes": ["A learned potential took the relaxation's first steps, and DFT finished it. No distortion of lower symmetry was looked for, except any that an order of spins or orbitals brings, so the crystal may be unstable against one.", "The values with spin–orbit coupling rest on a further run, with no atom moved. All the others leave it out.", "The hull is built from a list of measured and predicted phases of these elements, in the same method. Most of those were relaxed by a learned potential and then loosely by DFT, which in a few left the potential's cell as it was.", "The formation energy is relative to α-Ga, fcc Al and rhombohedral Sb.", "Without spin–orbit coupling, a narrow gap in r²SCAN+rVV10 of a compound of Sb, Te, Hg or Tl can be too wide as well as too narrow.", "With spin–orbit coupling a gap in r²SCAN+rVV10 is usually too narrow, so it needn't be nearer the real one than the gap without."], "values": {"formation_energy_eV_per_atom": -0.219, "energy_above_hull_meV_per_atom": 3, "cohesive_energy_eV_per_atom": 3.31, "band_gap_eV": 1.1, "gap_is_direct": false, "least_direct_gap_eV": 1.28, "density_g_per_cm3": 4.9, "volume_Å3_per_atom": 28.82, "magnetic_order": "none", "formation_energy_with_spin_orbit_eV_per_atom": -0.217, "band_gap_with_spin_orbit_eV": 0.89, "least_direct_gap_with_spin_orbit_eV": 1.08, "dimensions_of_bonding": 3, "is_polar": false, "nearest_neighbours_Å": {"Ga–Sb": 2.65, "Al–Sb": 2.66}, "neighbours": {"Ga": "4 Sb at 2.65 Å [tetrahedron]", "Al": "4 Sb at 2.66 Å [tetrahedron]", "Sb": "2 Ga at 2.65 Å and 2 Al at 2.66 Å"}, "lowest_mixture_of_other_formulas": [{"formula": "AlSb", "space_group": "F-43m", "share_of_atoms": 0.5, "formation_energy_eV_per_atom": -0.238, "structure_is_from": "the Materials Project"}, {"formula": "GaSb", "space_group": "F-43m", "share_of_atoms": 0.5, "formation_energy_eV_per_atom": -0.206, "structure_is_from": "the Materials Project"}], "energy_above_that_mixture_meV_per_atom": 3}, "structure": {"cell": {"a": 6.141, "c": 12.228}, "sites": [["Ga", "4a", 0, 0, 0], ["Al", "4b", 0, 0, 0.5], ["Sb", "8d", 0.2476, 0.25, 0.125]], "relaxed_in": "r²SCAN+rVV10", "before_relaxation": {"source": "a calculated one from the Alexandria database", "space_group": "I-42d", "cell": {"a": 6.223, "c": 12.449}, "sites": [["Ga", "4a", 0, 0, 0], ["Al", "4b", 0, 0, 0.5], ["Sb", "8d", 0.2491, 0.25, 0.125]]}}, "notes_on_the_results": {"notes": ["Another structure of this formula, one from the Materials Project in space group R3m, is level with the crystal, and has nearly the same volume.", "No moments survive from a start with parallel spins.", "The band gap is indirect, from Γ to the zone-boundary point k = (0.5, 0.5, 0). The least direct gap lies at Γ. Here k is in the reciprocal axes of the conventional cell."]}, "run_times": {"relaxation_and_ground_state": ["The learned potential PET-MAD, first guess at the structure, which DFT may not use (8 atoms): 12 s on 4 vCPUs (Intel Xeon).", "r²SCAN+rVV10 single point, 3 runs (8 atoms): from 4 s (32 k-points) to 11 s (200 k-points) on 4 vCPUs (AMD EPYC), summing to 24 s.", "r²SCAN+rVV10 relaxation (8 atoms, 36 k-points, 5 steps): 9 s on 4 vCPUs (AMD EPYC).", "r²SCAN+rVV10 single point with band energies, 2 runs (8 atoms, 36 k-points): 9 s (bands at 31 k-points) and 12 s (bands at 49 k-points) on 4 vCPUs (AMD EPYC).", "r²SCAN+rVV10+SOC single point with band energies, 2 runs (8 atoms, 32 k-points): 7 s (bands at 10 k-points) and 9 s (with a search for the band edges over many further k-points) on 16 vCPUs (AMD EPYC).", "Together these used 8.7 vCPU-minutes."]}}